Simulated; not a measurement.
{"step": "OH* → H* + O*", "face": "β-Mo₂N(001)", "about": "Part of a network of reactions for the thermal atomic layer deposition of Mo2N on itself. The slab was cut from the crystal at rev-vdW-DF2's lattice (a = 4.244, c = 7.987 Å), and is 10.3 Å thick, with its lowest 67% of atoms held and Mo and N outermost. In rev-vdW-DF2 it had the lowest surface energy of 12 endings with the film's own formula, of 8 low-index faces that aren't polar, each in its smallest cell. In rev-vdW-DF2's tests of this slab with Cl, CO and an adatom, a finer k-mesh than the energies' moved an energy of adsorption by up to 0.03 eV (1.3%), a wider cell (where the site was the same) by 0.01 eV (0.4%), and more held layers by 0.01 eV (0.6%), where the percentages are of those energies' mean size. In rev-vdW-DF2 3.5% of the bulk crystal's phonon modes are imaginary, down to 125i cm⁻¹, so it may distort, though this slab didn't. By that functional's static energies this ending would take up more N wherever the film is stable, so a lone fragment here binds to a face that would probably be partly covered. Vibrations are taken on a rigid slab, so by the reduced mass the stretch of a bond to one of its N, other than H's, can be a quarter or more too low. The film is taken to be this form of the crystal, though it may grow in another, or be amorphous.", "method": "Plane-wave PAW DFT in our DFT code. rev-vdW-DF2 made the structures and vibrations, from starts that learned potentials proposed, and r²SCAN+rVV10, optB88-vdW and RPBE are single points on those structures. optB88-vdW is close kin to rev-vdW-DF2, so their agreement shows little, and RPBE has no dispersion, so it binds large fragments too weakly. A star marks what is adsorbed. Each fragment is alone in its cell on a clean face, where a film that grows is crowded and rough. Energies are electronic, with no zero-point energy unless they say so. The slab is Mo72N36, with its lowest 72 atoms held, in a cell of 1.08 nm² by 25 Å, with a dipole correction. Its k-mesh is 2×2 shifted for structures and 3×3 shifted for energies, which are extrapolated from a Gaussian smearing of 0.2 eV. Each energy had a search for lower electronic states. rev-vdW-DF2's also tested for a magnet, and the other methods have spin only where it found one. Wavenumbers are with the slab held still, so by the reduced mass the stretch of a bond to one of its atoms is too low, by up to about half where that atom is much the lighter. Reactants and products are each at their lowest found, and apart, from runs that aren't among those timed here. Atoms count as bonded within 1.22 times the sum of their covalent radii plus 0.1 Å, and hollows of different stacking aren't told apart.", "search": "The learned potential PET-MAD began 18 scans and 40 guesses with the bonds half made, and refined the lowest, which it also tried at 24 other places. Another learned potential climbed from 32 copies of the lowest tops. DFT tried 1 of the lowest paths, and a lower one may exist. Moves between sites and conformers are taken to be faster than the step. One calculator jumped between all these structures, which is the likely cause of any warning on its trajectory's energy.", "known_errors": ["Against 15 barriers of small molecules on Ru, Rh, Ir and NiAl, derived from measurements (three are those of functionals that match molecular beams, one of them RPBE), the mean absolute error was 0.41 eV (46% of the mean size) in rev-vdW-DF2, 0.50 (55%) in r²SCAN+rVV10, 0.35 (39%) in optB88-vdW and 0.16 (18%) in RPBE. On average rev-vdW-DF2 put the 7 from the gas 0.56 eV (77%) too low, the 5 splittings on the surface 0.29 eV (31%) too low and the 3 recombinations 0.28 eV (22%) too high. In rev-vdW-DF2, 29 differences between them of over 0.2 eV (0.87 on average) were 58% off, and 86% had the right sign. So rev-vdW-DF2 missed our pass mark (0.2 eV and 25%, with differences under 50% off and 85% right in sign). RPBE met it. Trends between faces are barely tested. No measured case had a halogen, a precursor or a large ligand, or was on Mo or a silicide.", "A random 162 steps were searched again on PET-MAD alone, about three times as hard and from another seed. In rev-vdW-DF2 its top was over 0.1 eV lower (about 14% of a typical barrier) in 24, and that much higher in 11. Only 10 of the lower ones were converged saddles that lead to the products, and those were at most 0.5 eV lower.", "As a test of the program alone, VASP made r²SCAN+rVV10 single points on the same structures for 1099 steps of smaller fragments without spin. Its barriers differed from our DFT code's by a mean 0.004 eV (0.6% of their mean size), and by at most 0.03."], "outcome": "The top is a saddle that was converged on DFT's forces, with a negative curvature along its mode. DFT relaxations from its two sides gave the structures before and after it. Those could stop at 0.05 eV/Å, so either may be a shelf and no true minimum.", "top_above_the_reactants_eV": {"rev-vdW-DF2": 0.78, "r²SCAN+rVV10": 0.88, "optB88-vdW": 0.82, "RPBE": 0.85, "range": "0.10 eV, 12% of their mean size (0.10 eV without RPBE)"}, "reaction_energy_eV": {"rev-vdW-DF2": -0.36, "r²SCAN+rVV10": -0.3, "optB88-vdW": -0.33, "RPBE": -0.22, "range": "0.14 eV, 46% of their mean size (0.06 eV without RPBE)", "signs": "agree"}, "rates": {"about": "By transition-state theory, at kT/h over the highest in free energy of the top and the two sides, with no tunnelling, diffusion or count of equivalent paths. Where two fragments meet, a constant is per site, and is to be multiplied by both coverages. The adsorbate's atoms vibrate harmonically on a rigid slab, with imaginary modes and those under 50 cm⁻¹ raised to that, which understates the entropy of what is loosely bound.", "°C": [200, 300, 400], "forward": {"rev-vdW-DF2_zero_point_change_to_the_top_eV": -0.21, "rev-vdW-DF2_prefactor_over_the_top_at_300_°C_per_s": "7.7e+12", "log10_rate_constant_per_s": {"rev-vdW-DF2": [6.7, 7.9, 8.7], "r²SCAN+rVV10": [5.7, 7.0, 7.9], "optB88-vdW": [6.2, 7.5, 8.3], "RPBE": [5.9, 7.2, 8.1], "range": [1.0, 0.9, 0.8], "range_without_RPBE": [1.0, 0.9, 0.8]}}, "backward": {"rev-vdW-DF2_zero_point_change_to_the_top_eV": -0.03, "rev-vdW-DF2_prefactor_over_the_top_at_300_°C_per_s": "8.8e+12", "log10_rate_constant_per_s": {"rev-vdW-DF2": [1.1, 3.2, 4.7], "r²SCAN+rVV10": [0.7, 2.9, 4.4], "optB88-vdW": [1.0, 3.1, 4.6], "RPBE": [1.8, 3.8, 5.2], "range": [1.1, 0.9, 0.8], "range_without_RPBE": [0.4, 0.3, 0.3]}}}, "in_rev-vdW-DF2": {"apart": {"OH*": "O to 2 Mo", "H*": "H to 4 Mo", "O*": "O to 3 Mo"}, "along_the_path": {"before": {"eV_against_the_top_on_the_structures_mesh": -0.78, "parting_O1–H2_Å": 0.98, "bonded": "O to 2 Mo"}, "top": {"eV_against_the_top_on_the_structures_mesh": 0.0, "parting_O1–H2_Å": 1.39, "bonded": "O to 2 Mo; H to 2 Mo"}, "after": {"eV_against_the_top_on_the_structures_mesh": -0.44, "parting_O1–H2_Å": 2.23, "bonded": "O to 2 Mo; H to 2 Mo"}}, "at_the_top": {"bonds_to_the_slab_Å": {"O1–Mo(s)": [2.05, 2.06], "H2–Mo(s)": [2.06, 2.1]}, "bader_charge_e": -0.98, "bader_charges_e": {"O1": -0.98, "H2": 0.0}, "work_function_eV": {"clean": 4.15, "with_it": 4.38}, "d_band_centre_of_the_bonded_atoms_when_clean_eV": -0.3, "largest_move_of_a_slab_atom_Å": 0.17, "wavenumbers_cm-1": "1271i 222 311 507 625 734", "structure_Å": "O1 0.00 0.00 1.17; H2 1.32 0.01 0.74; Mo(s) -0.57 -1.37 -0.25; Mo(s) -0.50 1.45 -0.20; Mo(s) 2.39 1.47 -0.32; Mo(s) 2.39 -1.45 -0.26"}}, "run_times": ["a search for a fragment's poses with the learned potential PET-MAD (110 atoms): 150 s on 16 vCPUs (AMD EPYC).", "a search for a step's saddles with the learned potential PET-MAD (110 atoms): 850 s on 16 vCPUs (AMD EPYC).", "rev-vdW-DF2 search for a saddle and its ends in our DFT code, with the learned potential PET-MAD choosing the steps (110 atoms): 490 s on 16 vCPUs (AMD EPYC).", "rev-vdW-DF2 relaxation of a slab in our DFT code (108 atoms): 56 s on 16 vCPUs (AMD EPYC).", "rev-vdW-DF2 single point on a slab in our DFT code, with a search for lower electronic states, 3 runs (108 to 110 atoms): 35 to 1,309 s each on 16 vCPUs (AMD EPYC, Intel Xeon).", "r²SCAN+rVV10 single point on a slab in our DFT code, with a search for lower electronic states, 2 runs (108 to 110 atoms): 196 to 332 s each on 16 vCPUs (AMD EPYC, Intel Xeon).", "optB88-vdW single point on a slab in our DFT code, with a search for lower electronic states, 2 runs (108 to 110 atoms): 204 to 247 s each on 16 vCPUs (Intel Xeon).", "RPBE single point on a slab in our DFT code, with a search for lower electronic states, 2 runs (108 to 110 atoms): 99 to 180 s each on 16 vCPUs (Intel Xeon).", "searches for saddles and their ends with a learned potential, and not DFT (110 atoms): 21 s on one shared H100.", "rev-vdW-DF2 force constants of an adsorbate by finite differences in our DFT code (110 atoms): 207 s on 16 vCPUs (AMD EPYC)."]}